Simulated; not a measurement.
{"formula": "Fe2RuZnN", "space_group": "P4/mmm", "property": "relaxed structure and formation energy", "method": {"name": "r²SCAN", "program": "dft", "known_error": "On magnetic metals in our tests, it missed measured formation enthalpies by 0.08 eV per atom and volumes by 2% on average. Its competing phases and elements may have used any of our builds. Put on one zero, their energies agreed within 0.13 meV per atom in nine of ten, but about one magnetic run in fifty ended in another state."}, "notes": ["A learned potential took the relaxation's first steps, and DFT finished it. No distortion of lower symmetry was looked for, except any that an order of spins or orbitals brings, so the crystal may be unstable against one.", "The hull is built from a list of measured and predicted phases of these elements, in the same method. Most of those were relaxed by a learned potential and then loosely by DFT, which in a few left the potential's cell as it was.", "In our tests the cohesive energies of 22 transition metals missed by 0.4 eV per atom on average, and a compound carries its elements' errors in proportion.", "The states at the Fermi level are averaged over about 0.1 eV.", "Our list of phases has no other structure of this formula, so none was compared.", "r²SCAN can give a metal moments that are too large, or that the real one lacks, and can choose the wrong order."], "values": {"formation_energy_eV_per_atom": -0.027, "energy_above_hull_meV_per_atom": 86, "cohesive_energy_eV_per_atom": 4.4, "band_gap_eV": 0.0, "states_at_fermi_level_per_eV_per_atom": 0.55, "unenhanced_sommerfeld_coefficient_mJ_per_K2_per_mol_of_atoms": 1.31, "density_g_per_cm3": 8.38, "volume_Å3_per_atom": 11.58, "magnetic_order": "antiferromagnetic", "kind_of_order_is_decided_in_this_method": true, "net_moment_μB_per_formula_unit": 0.0, "dimensions_of_bonding": 3, "is_polar": false, "nearest_neighbours_Å": {"Fe–N": 1.9, "Ru–N": 2.01, "Ru–Zn": 2.68}, "neighbours": {"Fe": "2 N at 1.90 Å (180° apart), 4 Fe at 2.68 Å, 4 Ru at 2.76 Å and 4 Zn at 2.76 Å", "Ru": "2 N at 2.01 Å (180° apart), 4 Zn at 2.68 Å and 8 Fe at 2.76 Å", "Zn": "4 Ru at 2.68 Å and 8 Fe at 2.76 Å [cuboctahedron]", "N": "4 Fe at 1.90 Å and 2 Ru at 2.01 Å [NFe₄Ru₂ octahedron]"}, "shortest_distances_of_other_pairs_Å": {"Ru–Ru": 3.79, "Zn–Zn": 3.79}, "lowest_mixture_of_other_formulas": [{"formula": "FeN", "space_group": "F-43m", "share_of_atoms": 0.343, "formation_energy_eV_per_atom": -0.15, "structure_is_from": "the Materials Project"}, {"formula": "RuZn3", "space_group": "I4/mmm", "share_of_atoms": 0.267, "formation_energy_eV_per_atom": -0.175, "structure_is_from": "the Materials Project"}, {"formula": "Fe8N", "space_group": "I4/mmm", "share_of_atoms": 0.257, "formation_energy_eV_per_atom": -0.06, "structure_is_from": "the Materials Project"}, {"formula": "Ru", "share_of_atoms": 0.133}], "energy_above_that_mixture_meV_per_atom": 86}, "structure": {"cell": {"a": 3.793, "c": 4.023}, "sites": [["Fe", "2e", 0, 0.5, 0.5], ["Ru", "1a", 0, 0, 0], ["Zn", "1c", 0.5, 0.5, 0], ["N", "1b", 0, 0, 0.5]], "relaxed_in": "r²SCAN", "before_relaxation": {"source": "a calculated one from the Alexandria database", "space_group": "P4/mmm", "cell": {"a": 3.804, "c": 4.019}, "sites": [["Fe", "2e", 0, 0.5, 0.5], ["Ru", "1a", 0, 0, 0], ["Zn", "1c", 0.5, 0.5, 0], ["N", "1b", 0, 0, 0.5]]}}, "notes_on_the_results": {"notes": ["The formation energy is relative to ferromagnetic bcc Fe, hcp Ru, hcp Zn and N₂ molecules."]}, "run_times": {"relaxation_and_ground_state": ["The learned potential PET-OMat, first guess at the structure, which DFT may not use (5 atoms): 9 s on 4 vCPUs (AMD EPYC).", "r²SCAN single point, 19 runs: from 6 s (5 atoms, 150 k-points, spin-polarised) to 33 s (10 atoms, 350 k-points, spin-polarised, light settings) on 4 vCPUs (AMD EPYC), summing to 5.2 min.", "r²SCAN single point, 4 runs (20 atoms, spin-polarised, light settings): from 10 s to 19 s (both of those: 192 k-points) on 16 vCPUs (AMD EPYC), summing to 57 s.", "r²SCAN relaxation (5 atoms, 686 k-points, spin-polarised, 6 steps): 26 s on 4 vCPUs (AMD EPYC).", "r²SCAN relaxation, 2 runs (10 atoms, spin-polarised, 7 steps): 14 s (384 k-points) and 16 s (7×7×7 k-mesh) on 16 vCPUs (AMD EPYC).", "r²SCAN relaxation (20 atoms, 192 k-points, spin-polarised, 5 steps): 92 s on 16 vCPUs (AMD EPYC).", "r²SCAN single point (20 atoms, 384 k-points, spin-polarised): 27 s on 16 vCPUs (AMD EPYC).", "r²SCAN single point with band energies (10 atoms, 768 k-points, bands at 175 k-points, spin-polarised): 20 s on 16 vCPUs (AMD EPYC).", "Together these used 83 vCPU-minutes."]}}